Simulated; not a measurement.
{"property": "binding of a point defect to a dislocation", "host": "AlAs", "host_structure": "zinc-blende", "dislocation": "perfect 60° dislocation", "burgers_vector": "1/2⟨110⟩, 4.02 Å long", "line": "⟨110⟩", "glide_plane": "{111}", "core": "Al core", "form": "glide set, with a 5/7 ring and a single period (rings as seen along the line)", "defect": "Mg in place of Al", "series": ["Substitutes for Al, and its vacancy, at the perfect 60° dislocation (Al core) in AlAs, by defect", "Mg in place of Al at the dislocations of AlAs, by dislocation"], "definition": "The defect's energy in the perfect crystal less that at its best place found at the core, each over the same cell without it, so that a positive value means attraction. The defect is defined by the atoms added and removed, and may take any shape. The main value has the Fermi level at the middle of each method's own gap, and on each side the charge that HSE06 makes stable there, among those found. The cores' own bands keep their filling.", "cell": "A periodic cell of 576 atoms, 16.1 Å long along the line, has two straight dislocations of opposite sign. Each lies 20 Å from the nearest other, and the cell was strained to cancel its mean stress, except along the line. They were begun undissociated, and the cell is too small for widely split partials. The two cores are chemically unlike, and can carry opposite charges, which shifts each one's electrostatic potential. One dislocation takes the defect.", "method": "Plane-wave PAW DFT in our DFT code, at 0 K, with no vibrations or spin–orbit coupling. Every run has a cutoff of 330 eV (the middle of its fade, and below the program's default for many elements), with our DFT code's larger frozen core for As, and Gaussian smearing of 0.01 eV. r²SCAN relaxed the structures, at its own lattice. The values in HSE06 and a dielectric-dependent r²SCAN hybrid (12.1% exact exchange, which is 1/ε∞ in r²SCAN) are single points on those. Each supercell's energy follows our DFT code's search for lower electronic states, magnetic ones included. The reference is a perfect supercell of 576 atoms with the same length along the line. Forces are under 0.02 eV/Å, at the k-point (¼, ¼, ¼). Charged cells have Kumagai and Oba's correction, with r²SCAN's static permittivity (a mean of 10.3), and the two cells are aligned by the potential at the atoms farthest from the cores. A charge counts only where our own test finds its carriers bound to the defect, and not spread through the cell or along a core. A carrier that only a hybrid's own relaxation would trap is missed.", "search": "At the core the learned potential PET-MAD made 56 relaxations, from unlike sites and from random leaps. At each charge of the main search another learned potential relaxed 35 starts. DFT relaxed 33 structures: the lowest of those and some sites picked for their strain or bonding, and at other charges its own lowest and some with a bond opened. The perfect crystal was searched likewise, with 4 in DFT.", "known_errors": "This kind of calculation missed its small check against measurements. In Si, r²SCAN binds neutral O 44% and neutral B 90% more strongly than measured, and neutral Au 53% more weakly, though measurements average over sites. A weaker check of sites, mostly against images of nitride alloys, passed with 9 of 10: in eight cases in GaN, AlN and diamond (four from one experiment) r²SCAN puts the solute on the observed side of the core, as its size alone would, and in GaN it picks the dislocation that gathers more Al, but not the one that gathers more Mg. Binding energies in other hosts, and the charge levels, are unchecked. In 15 repeats, a cell with 1.8 times the atoms changed r²SCAN's binding by 0.025 eV (3%) on average, and by up to 0.08 eV (20%) for a charged dopant in GaAs. In 5, a longer line changed it by 0.016 eV (1%) on average. In 29 random cases, two searches from different seeds, one twice as wide and neither with exchanges of atoms, gave main values within 0.05 eV in 25. For a vacancy and an interstitial in SiC they differed by 0.6 and 0.7 eV (19 and 66%). In 6 cases the energy at some charge differed by over 0.1 eV, so the other charges and the levels are less sure. On 67 bindings in 14 semiconductors, r²SCAN in VASP differed by 0.024 eV (2%) on average, and at most by 0.18 eV (43%), for Cu in InP. That leaves out five in which VASP ended in another spin state, and those in which it gave no value. In 58 tests of r²SCAN, PBEsol and RPBE on small cells, these settings gave forces within 0.5% of those at 600 eV with the default cores.", "doubts": ["A charged defect's binding here includes the electrostatic potential of a charged line, which depends on the distance to the other core, and in a real crystal on its screening."], "charge": {"at_the_core": -1, "in_the_perfect_crystal": -1}, "binding_energy_eV": {"r²SCAN": 0.69, "HSE06": 0.71, "dielectric-dependent r²SCAN hybrid": 0.71}, "agreement": "All find attraction. They span 0.02 eV, or 3% of their mean size.", "by_charge": {"+3": {"r²SCAN at the core": "leaves holes in a band", "r²SCAN in the perfect crystal": "not calculated"}, "+1": {"r²SCAN at the core": "3 As + 2 Al at 2.55–3.02 Å, 0.0 μB", "r²SCAN in the perfect crystal": "leaves holes in a band"}, "0": {"r²SCAN at the core": "3 As + 2 Al at 2.57–3.10 Å, 1.0 μB", "r²SCAN in the perfect crystal": "leaves holes in a band"}, "−1": {"r²SCAN at the core": "4 As at 2.59–2.67 Å, 0.0 μB", "r²SCAN in the perfect crystal": "4 As at 2.55–2.56 Å, 0.0 μB", "binding_eV": {"r²SCAN": 0.69, "HSE06": 0.71}}, "−2": {"r²SCAN at the core": "4 As at 2.59–2.67 Å, 1.0 μB, but not stable while the clean core is neutral, so the core itself may hold these carriers", "r²SCAN in the perfect crystal": "not calculated"}, "−3": {"r²SCAN at the core": "4 As at 2.59–2.67 Å, 0.0 μB, but not stable while the clean core is neutral, so the core itself may hold these carriers", "r²SCAN in the perfect crystal": "not calculated"}}, "charge_levels": {"about": "Transitions between the charges that count, in eV above the perfect crystal's valence edge, so with no shallow, hydrogen-like ones. HSE06 has only the charges that r²SCAN makes stable, or nearly so, in or near its gap, at the core or in the crystal. The core's are given only within the window in which the clean core stays neutral, as judged by the clean array's bands and by opening or forming a bond to trap two carriers, with like trials of one.", "r²SCAN": {"crystal's_gap": 1.81, "in_the_perfect_crystal": "none found", "window": [0.4, 1.21], "at_the_core": {"+1/−1": 0.56}, "binding_eV_with_the_Fermi_level_at_the_window's_ends": [1.0, 0.69]}, "HSE06": {"crystal's_gap": 2.09, "in_the_perfect_crystal": "none found", "window": [0.43, 1.48], "at_the_core": {"+1/−1": 0.78}, "binding_eV_with_the_Fermi_level_at_the_window's_ends": [1.41, 0.71]}}, "by_place": {"about": "r²SCAN's binding at each unlike place that it relaxed, with the charge −1 there and in the perfect crystal.", "columns": ["x from the core's middle (Å)", "y", "the clean site's volume (% over the crystal's)", "nearest atoms", "binding (eV)"], "rows": [[-1.4, -2.7, 8.4, "4 As at 2.59–2.67 Å", 0.69], [2.4, -2.7, 9.4, "4 As at 2.58–2.71 Å", 0.66], [0.1, 0.7, 18.6, "3 As + 1 Al at 2.50–3.06 Å", 0.38], [-1.6, 3.9, -6.5, "4 As at 2.51–2.70 Å", 0.29], [2.4, 0.7, 0.7, "3 As + 1 Al at 2.49–2.81 Å", 0.01], [-9.5, -9.4, 0.1, "4 As at 2.55–2.56 Å", -0.02, "between the dislocations"], [-0.3, 0.8, 18.6, "3 As + 3 Al at 2.59–3.15 Å", -0.12]]}, "structures_in_r²SCAN": {"about": "Of the main states. Atoms are given in Å from the guest, with z along the line, and at the core y normal to {111}. The crystal's nearest neighbours are 2.46 Å apart. A Löwdin charge depends on its basis, and suits only a comparison of the two places.", "clean_core": {"period_ang": 4.02, "in_8.03_ang_of_line": {"rings_of_3_4_5_or_7_atoms": {"5": 2, "7": 6}, "atoms_without_their_four_usual_neighbours": {"Al bonded to 1 Al and 2 As": 2, "Al bonded to 1 Al and 3 As": 2}}, "shortest_and_longest_bonds_ang": {"Al–As": [2.38, 2.64], "Al–Al": [2.53, 2.53]}, "least_and_greatest_bond_angle_deg": [92, 141]}, "at_the_core": {"ang_from_the_core's_middle": 3.0, "side": "away from the extra half-plane (stretched)", "clean_site's_Voronoi_volume_percent_over_the_crystal's": 8.4, "clean_site's_neighbours": {"As": 4}, "electron's_potential_energy_at_the_clean_site_over_the_far_atoms'_eV": -0.52, "nearest_atoms": "4 As at 2.59–2.67 Å", "ang_off_its_site": 0.07, "host_atoms_that_moved_over_0.3_bonds": 0, "Lowdin_charge_e": 1.42, "moment_added_to_the_cell_muB": 0.0, "charge_correction_eV": 0.07, "atoms": ["Mg 0.00 0.00 0.00", "As 1.42 -0.67 -2.05", "As -2.47 -0.88 -0.12", "As -0.81 2.47 -0.47", "As 1.46 -0.70 2.12", "Al 1.19 3.70 -0.15", "Al 1.33 -3.19 -1.92", "Al 0.00 -0.02 3.96", "Al -2.30 -3.33 0.01", "Al 0.00 0.00 -4.05", "Al 1.34 -3.21 2.14", "Al -1.97 3.29 1.51", "Al -3.70 -0.11 1.83", "Al 3.88 -0.02 -1.73", "Al -3.70 -0.11 -2.14", "As -0.74 2.39 3.57"]}, "in_the_perfect_crystal": {"nearest_atoms": "4 As at 2.55–2.56 Å", "ang_off_its_site": 0.0, "host_atoms_that_moved_over_0.3_bonds": 0, "Lowdin_charge_e": 1.44, "moment_added_to_the_cell_muB": 0.0, "charge_correction_eV": 0.07, "atoms": ["Mg 0.00 0.00 0.00", "As 1.21 -0.86 -2.08", "As 1.21 -0.86 2.08", "As 0.00 2.56 0.00", "As -2.41 -0.85 0.00", "Al 0.03 -0.02 4.02", "Al 0.03 -0.02 -4.02", "Al -1.15 3.30 1.99", "Al 2.30 3.30 0.00", "Al -3.50 -0.02 1.99", "Al -1.15 3.30 -1.99", "Al -3.50 -0.02 -1.99", "Al -2.35 -3.27 0.00", "Al 3.48 -0.02 -2.03", "Al 3.48 -0.02 2.03", "Al 1.18 -3.27 -2.03", "Al 1.18 -3.27 2.03"]}}, "run_times": ["r²SCAN relaxation of the host alone in the dipole's cell, with a search for lower electronic states, in our DFT code (576 atoms): 31 s on one H100.", "a search of a defect's sites and shapes, with the learned potential PET-MAD, 2 runs (576 atoms): 153 to 258 s each on 16 vCPUs (AMD EPYC, Intel Xeon).", "r²SCAN relaxation of the defect in the dipole's cell, with a search for lower electronic states, in our DFT code, 33 runs (576 atoms): 29 to 254 s each on one H100.", "relaxations with a learned potential, and not DFT, 9 runs (576 atoms): 4 to 18 s each on one shared H100.", "r²SCAN relaxation of the host after the guest has left, in the dipole's cell, with a search for lower electronic states, in our DFT code, 8 runs (576 atoms): 31 to 50 s each on one H100.", "HSE06 single point of the defect in the dipole's cell, with a search for lower electronic states, in our DFT code, 4 runs (576 atoms): 53 to 58 s each on one H100.", "HSE06 single point of the host alone in the dipole's cell, with a search for lower electronic states, in our DFT code (576 atoms): 49 s on one H100.", "r²SCAN relaxation of carriers that the clean core traps, in the dipole's cell, with a search for lower electronic states, in our DFT code, 6 runs (576 atoms): 59 to 169 s each on one H100.", "HSE06 single point of carriers that the clean core traps, in the dipole's cell, with a search for lower electronic states, in our DFT code, 3 runs (576 atoms): 52 to 53 s each on one H100.", "dielectric-dependent r²SCAN hybrid single point of the defect in the dipole's cell, with a search for lower electronic states, in our DFT code (576 atoms): 82 s on one H100.", "dielectric-dependent r²SCAN hybrid single point of the host alone in the dipole's cell, with a search for lower electronic states, in our DFT code (576 atoms): 70 s on one H100.", "r²SCAN relaxation of the host alone in the perfect supercell, with a search for lower electronic states, in our DFT code (576 atoms): 24 s on one H100.", "r²SCAN relaxation of the defect in the perfect supercell, with a search for lower electronic states, in our DFT code, 4 runs (576 atoms): 29 to 66 s each on one H100.", "HSE06 single point of the defect in the perfect supercell, with a search for lower electronic states, in our DFT code (576 atoms): 53 s on one H100.", "HSE06 single point of the host alone in the perfect supercell, with a search for lower electronic states, in our DFT code (576 atoms): 50 s on one H100.", "dielectric-dependent r²SCAN hybrid single point of the defect in the perfect supercell, with a search for lower electronic states, in our DFT code (576 atoms): 71 s on one H100.", "dielectric-dependent r²SCAN hybrid single point of the host alone in the perfect supercell, with a search for lower electronic states, in our DFT code (576 atoms): 72 s on one H100."]}